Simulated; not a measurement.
{"formula": "Rh", "space_group": "Fm-3m", "property": "relaxed structure and ground state", "method": {"name": "MS2", "program": "VASP 6.6.1", "in_general": "The crystal is relaxed with density functional theory in VASP, a plane-wave PAW code, using MS2, a meta-GGA functional, with spin. DFT starts from a learned potential's guess (PET-MAD or PET-OMat) where that lies near the starting structure, and from the starting structure too where the guess goes far. A few collinear magnetic orders are tried wherever a moment survives, and the relaxation keeps the starting symmetry unless such an order lowers it. All this is at 0 K, for perfectly ordered crystals, without zero-point energy, spin–orbit coupling, a Hubbard U or long-range dispersion forces. VASP gives the energies, forces and stresses, and our own optimiser moves the atoms and the cell, with the stress corrected for the finite cutoff. In our tests, runs on one structure settled in states up to 0.17 eV per atom apart, and volumes were up to 8% too small."}, "values": {"volume_Å3_per_atom": 13.55, "density_g_per_cm3": 12.61, "formation_energy_eV_per_atom": 0.0, "band_gap_eV": 0.0, "magnetic_order": "none"}, "structure": {"cell": {"a": 3.784}, "sites": [["Rh", "4a", 0, 0, 0]], "relaxed_in": "MS2", "starting_structure": "a measured one from the Crystallography Open Database", "before_relaxation": {"space_group": "Fm-3m", "cell": {"a": 3.803}, "sites": [["Rh", "4a", 0, 0, 0]]}}, "measured": ["Measured at an unlisted temperature: a = 3.803 Å (Wyckoff, Crystal Structures, volume 1, 1963; COD 9008482). The relaxed volume is 1.5% smaller."], "notes_on_the_results": {"notes": ["Relaxed Rh: space group Fm-3m, 1 atom in the primitive cell, 13.55 Å³ per atom, 12.61 g/cm³", "Neighbours: Rh has 12 Rh at 2.68 Å [cuboctahedron].", "Formation energy: 0.000 eV per atom, from fcc Rh (space group Fm-3m).", "Magnetism: no moments. No lower state came from starting with parallel or opposed spins.", "Band gap (MS2): none, so it is a metal. The density of states at the Fermi level, averaged over about 0.1 eV, is 1.16 per eV per atom."]}, "run_times": {"this_calculation": ["VASP, MS2 single point, 5 runs (light settings): from 14 s (1 atom, 7×7×7 k-mesh, spin-polarised) to 88 s (2 atoms, 1,372 k-points, spin-polarised) on 4 vCPUs (AMD EPYC), summing to 3.9 min.", "The learned potential PET-OMat, finite-difference Hessian to precondition DFT's relaxation, 2 runs (1 atom): 7 to 9 s each on 4 vCPUs.", "VASP, MS2 relaxation, 2 runs (1 atom, 3 steps): 48 s (15×15×15 k-mesh) and 69 s (20×20×20 k-mesh) on 4 vCPUs (AMD EPYC).", "VASP, MS2 single point with band energies (1 atom, 15×15×15 k-mesh, bands at 256 k-points): 40 s on 4 vCPUs (AMD EPYC).", "Together these used 27 vCPU-minutes."]}}